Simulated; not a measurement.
{"formula": "C22H26N4O4", "space_group": "P-1", "property": "Bader charges", "method": {"name": "r²SCAN+rVV10, with Bader's analysis of the density", "program": "our DFT code", "known_error": "In our tests on over 100 crystals, our DFT code's and VASP's mean charges of an element differed by 0.01 e in the median, and by about 0.3 e at most, in perchlorates, where our DFT code's match a calculation with all the electrons."}, "notes": ["Sites are numbered by element in the order of the structure's list, and are given only where an element's atoms differ by 0.05 e or more.", "A Bader charge is not an oxidation state: in a salt it's usually smaller, and in an alloy it also counts how the atoms share the space.", "Our own script averages the atoms' charges, and gives any maximum of the density on a bond between two like atoms of a non-metal or metalloid to those atoms.", "The remaining notes are on the crystal's structure and ground state.", "In a crystal of molecules, the gap in r²SCAN+rVV10 was typically 35 to 45% narrower than by G₀W₀ in our tests."], "values": {"mean_charges_e": {"C": 0.35, "H": 0.1, "O": -1.25, "N": -1.32}, "charges_of_unlike_sites_e": {"C1": -0.04, "C2": -0.03, "C3": 1.04, "C4": -0.05, "C5": 0.34, "C6": 0.36, "C7": 0.02, "C8": 0.03, "C9": 0.44, "C10": 1.66, "C11": 0.03, "H1": 0.07, "H2": 0.17, "H3": 0.06, "H4": 0.06, "H5": 0.02, "H6": 0.11, "H7": 0.64, "H8": 0.02, "H9": 0.0, "H10": 0.11, "H11": -0.01, "H12": 0.03, "H13": 0.09}, "mean_basin_volumes_Å3": {"C": 9.2, "H": 5.9, "O": 17.1, "N": 12.7}}, "structure": {"cell": {"a": 7.275, "b": 7.93, "c": 9.275, "alpha": 92.73, "beta": 107.23, "gamma": 105.62}, "sites": [["C", "2i", 0.0433, 0.3546, 0.4452], ["C", "2i", 0.0342, 0.5387, 0.6562], ["C", "2i", 0.0435, 0.2218, 0.0323], ["C", "2i", 0.0773, 0.3925, 0.6003], ["C", "2i", 0.0791, 0.5834, 0.8245], ["C", "2i", 0.2816, 0.4458, 0.1868], ["C", "2i", 0.3244, 0.052, 0.5081], ["C", "2i", 0.3365, 0.9839, 0.3559], ["C", "2i", 0.3638, 0.3519, 0.1094], ["C", "2i", 0.4307, 0.0559, 0.789], ["C", "2i", 0.4459, 0.9782, 0.642], ["H", "2i", 0.0732, 0.2395, 0.4012], ["H", "2i", 0.1066, 0.8637, 0.0271], ["H", "2i", 0.1009, 0.4694, 0.8812], ["H", "2i", 0.1355, 0.3069, 0.6782], ["H", "2i", 0.1675, 0.0177, 0.5053], ["H", "2i", 0.2166, 0.6932, 0.8738], ["H", "2i", 0.2396, 0.0891, 0.8873], ["H", "2i", 0.2532, 0.0434, 0.2645], ["H", "2i", 0.263, 0.8408, 0.3301], ["H", "2i", 0.3466, 0.5636, 0.269], ["H", "2i", 0.3833, 0.1971, 0.5281], ["H", "2i", 0.3745, 0.8347, 0.6268], ["H", "2i", 0.5185, 0.3764, 0.1141], ["O", "2i", 0.2437, 0.0166, 0.7923], ["O", "2i", 0.4247, 0.8492, 0.1084], ["N", "2i", 0.0779, 0.3611, 0.1365], ["N", "2i", 0.214, 0.2124, 0.0134]], "relaxed_in": "r²SCAN+rVV10", "starting_structure": "a measured one from the Crystallography Open Database"}, "ground_state": {"method": "r²SCAN+rVV10", "program": "our DFT code", "energy_above_hull_meV_per_atom": 156, "magnetic_order": "none"}, "notes_on_the_results": {"notes": ["The basins leave out 2% of the cell, where the density is under 0.001 electrons per bohr³.", "The remaining notes are on the crystal's structure and ground state.", "Its volume ends 8% smaller than in the measured structure from which it began. The calculation leaves out thermal and zero-point expansion."]}, "run_times": {"this_property": ["Our DFT code, r²SCAN+rVV10 single point with Bader charges (56 atoms, 80 k-points): 29 s on 16 vCPUs (AMD EPYC)."]}}